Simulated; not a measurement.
{"formula": "Hg2In2PaI6", "space_group": "C2/m", "property": "effective masses", "method": {"name": "r²SCAN+rVV10 without spin–orbit coupling or phonons, as the bare bands' conductivity masses, averaged over each edge's carriers at 300 K", "program": "The DFT code and BoltzTraP2 26.3.1"}, "notes": ["A carrier's mass is the harmonic mean over directions.", "The distance to the next band is the least at one k-point, among the states within 0.1 eV of the edge.", "The moments are held in their order, which a real crystal may have lost at 300 K. Another order, even of nearly the same energy, can halve or double a heavy mass.", "Values are capped at 50 mₑ. A heavier mass is only rough, and the interpolation's noise can make it far too light.", "In reality an actinide's 5f bands are much changed by spin–orbit coupling and by correlation, which are left out, so the figures for any edge that is made of them are only a rough guide.", "The remaining notes are on the crystal's structure and ground state.", "Few compounds of Pa have been made, so a missing competing phase is likelier than usual.", "A partly filled 5f shell has several states in r²SCAN, and a calculation can end in one that is up to 0.1 eV per atom above the lowest, with another gap and another ranking of the magnetic orders.", "r²SCAN puts the filled 5f levels of protactinium too high and the empty ones too low, so the real gap may be much wider than r²SCAN's, as it was by 1.5 to 2 eV in our tests of three dioxides.", "With spin–orbit coupling a gap in r²SCAN+rVV10 is usually too narrow, so it needn't be nearer the real one than the gap without.", "r²SCAN+rVV10 can choose the wrong magnetic order, or give one to a crystal that really has none."], "caution": "Some of these results are doubtful; see the notes after them.", "structure": {"cell": {"a": 7.605, "b": 16.209, "c": 8.729, "beta": 119.54}, "sites": [["Hg", "4g", 0, 0.1794, 0], ["In", "4h", 0, 0.3281, 0.5], ["Pa", "2c", 0, 0, 0.5], ["I", "4i", 0.2216, 0, 0.2889], ["I", "8j", 0.2737, 0.1337, 0.7404]], "relaxed_in": "r²SCAN+rVV10", "starting_structure": "a calculated one from the Alexandria database"}, "values": {"electron_mass_mₑ": 19, "electron_masses_by_direction_mₑ": {"at 8° from the normal to the bc plane": 10, "at 8° from c": 19, "along b": "over 50"}, "electron_density_of_states_mass_mₑ": 7.7, "effective_density_of_conduction_states_at_300_K_per_cm3": 5.4e+20, "distance_to_the_next_conduction_band_of_its_spin_eV": 0.0, "hole_mass_mₑ": "over 50", "hole_masses_by_direction_mₑ": {"at 12° from a": "over 50", "at 12° from the normal to the ab plane": "over 50", "along b": "over 50"}, "hole_density_of_states_mass_mₑ": 18, "effective_density_of_valence_states_at_300_K_per_cm3": 1.9e+21, "distance_to_the_next_valence_band_of_its_spin_eV": 0.8}, "ground_state": {"method": "r²SCAN+rVV10", "program": "dft", "energy_above_hull_meV_per_atom": 97, "magnetic_order": "antiferromagnetic", "kind_of_order_is_decided_in_this_method": false}, "notes_on_the_results": {"notes": ["Electrons: 10.2 mₑ at 8° from the normal to the bc plane, 19.1 at 8° from c and 100 along b, with a harmonic mean of 18.7. Their density-of-states mass, with all bands and valleys, is 7.74 mₑ. At the edge's own wavevector, the next band of its spin lies 0.13 eV higher. Among the states within 0.1 eV of the edge, that vertical distance falls to zero.", "Holes: 880 mₑ at 12° from a, 2500 at 12° from the normal to the ab plane and over 100000 along b, with a harmonic mean of 1900. Their density-of-states mass, with all bands and valleys, is 17.6 mₑ. At the edge's own wavevector, the next band of its spin lies 0.91 eV lower. Among the states within 0.1 eV of the edge, that vertical distance falls to about 0.80 eV.", "The gap of these bands, 1.10 eV, is well under HSE06's, 2.56, so their edges may be other states than the real ones, or have other shapes.", "The magnetic cell is twice as large as the crystal's primitive cell. That folds the bands, so the next band can be the same one, brought from another wavevector.", "The remaining notes are on the crystal's structure and ground state.", "The crystal's relaxation moved far from the starting structure.", "The crystal's strongest bonds, judged by their lengths, formed layers before its relaxation, and now form a three-dimensional network.", "The ground state's moments on protactinium are the spins alone, without the orbital moments that spin–orbit coupling brings. The real moments on protactinium, and their order, may be quite different, or they may vanish.", "The magnetic order is undecided, since the lowest states are too close to rank with confidence. The spins lie 7.6 Å or more apart and hardly couple, so they would be paramagnetic at all but the lowest temperatures.", "The ground state's band edges weren't searched for again with spin–orbit coupling, so its gap with that may be too wide."], "on_the_method": {"known_error": "We have no test on magnets or on bands as narrow as its electrons' and holes', whose masses depend strongly on the functional, and whose real carriers often hop as small polarons."}}, "run_times": {"this_property": ["r²SCAN+rVV10 single point with band energies, 4 runs (22 atoms, 48 k-points, spin-polarised): from 91 s (bands at 24 k-points) to 9.9 min (bands at 320 k-points) on 16 vCPUs (Intel Xeon), summing to 24 min.", "BoltzTraP2, band interpolation and Boltzmann transport (22 atoms, 14 bands, 111 irreducible k-points): 4 s on 4 vCPUs (AMD EPYC).", "Together these used 6.3 vCPU-hours."]}}